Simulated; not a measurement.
{"formula": "Ba5GaAl5", "space_group": "P-6m2", "property": "electric field gradients and quadrupole couplings", "method": {"name": "r²SCAN", "program": "dft", "known_error": "In our tests on 74 crystals, none a known magnet or with a U, 83 quadrupole couplings lay typically 10% from the measured ones, but small ones can be far off, and in four salts with nearly degenerate d orbitals Fe's Mössbauer splittings were mostly 1.6 to 3 times too large."}, "notes": ["The gradients are for atoms at rest. Vzz is the tensor's principal value of largest size. A coupling is the size of eQVzz/h, for the isotope's tabulated quadrupole moment Q (Stone, IAEA, INDC(NDS)-0833, 2021). A site's number counts its element's sites in the structure's order.", "The gradients are those of the magnetic state, whose order, uneven filling of the orbitals or slight distortion can give a site a gradient or an asymmetry that the structure's symmetry forbids. Where it makes a site's atoms differ, the largest is given. An NQR line leaves out the hyperfine field of that order, which would split it.", "The remaining notes are on the crystal's structure and ground state.", "r²SCAN can give a metal moments that are too large, or that the real one lacks, and can choose the wrong order."], "caution": "Some of these results are doubtful; see the notes after them.", "values": {"sites": {"Ba1": {"Vzz_1e21_V_per_m2": -7.53, "asymmetry": 0.0, "isotope": "137Ba", "quadrupole_coupling_size_MHz": 43.0, "highest_NQR_line_MHz": 21.5}, "Ba2": {"Vzz_1e21_V_per_m2": null}, "Ba3": {"Vzz_1e21_V_per_m2": -6.86, "asymmetry": 0.0, "isotope": "137Ba", "quadrupole_coupling_size_MHz": 39.1, "highest_NQR_line_MHz": 19.6}, "Ga": {"Vzz_1e21_V_per_m2": -2.7, "asymmetry": 0.0, "isotope": "69Ga", "quadrupole_coupling_size_MHz": 11.1, "highest_NQR_line_MHz": 5.57}, "Al1": {"Vzz_1e21_V_per_m2": -0.53, "asymmetry": 0.0, "Vzz_axis": "along c", "isotope": "27Al", "quadrupole_coupling_size_MHz": 1.89, "highest_NQR_line_MHz": 0.567}, "Al2": {"Vzz_1e21_V_per_m2": -1.19, "asymmetry": 0.37, "Vzz_axis": "along c", "isotope": "27Al", "quadrupole_coupling_size_MHz": 4.22, "highest_NQR_line_MHz": 1.23}}}, "structure": {"cell": {"a": 6.019, "c": 11.312}, "sites": [["Ba", "1a", 0, 0, 0], ["Ba", "2h", "1/3", "2/3", 0.3283], ["Ba", "2i", "2/3", "1/3", 0.2056], ["Ga", "1c", "1/3", "2/3", 0], ["Al", "2g", 0, 0, 0.324], ["Al", "3k", 0.8236, 0.1764, 0.5]], "relaxed_in": "r²SCAN", "starting_structure": "a calculated one from the Alexandria database"}, "ground_state": {"method": "r²SCAN", "program": "dft", "energy_above_hull_meV_per_atom": 17, "magnetic_order": "ferromagnetic", "kind_of_order_is_decided_in_this_method": false}, "notes_on_the_results": {"notes": ["In 10²¹ V/m², Vzz comes out as +0.38 (asymmetry 0.00) at Ba2. That isn't given as a value, since it changes much with the k-points.", "By Löwdin's projections, Al1's p orbital along the axis of Vzz holds 0.79 electrons, and the two across it 0.72 each on average; Al2's p orbital along the axis of Vzz holds 0.76 electrons, and the two across it 0.69 each on average. These counts move charge from anions to cations, so they compare only between sites with like neighbours, and to about 0.03 electron. In our tests an imbalance of under 0.2 electron followed the gradient poorly.", "At Ba1, Ba3 and Ga, a coarser mesh of k-points may change the gradient by up to a quarter, or by 0.04 × 10²¹ V/m² where it is small.", "The remaining notes are on the crystal's structure and ground state.", "The magnetic order is undecided, since the lowest states are too close to rank with confidence."]}, "run_times": {"this_property": ["r²SCAN single point with electric field gradients, 2 runs (11 atoms, spin-polarised): 33 s (320 k-points) and 72 s (726 k-points) on 16 vCPUs (AMD EPYC).", "r²SCAN single point (11 atoms, 384 k-points, spin-polarised): 56 s on 16 vCPUs (AMD EPYC).", "Together these used 43 vCPU-minutes."]}}